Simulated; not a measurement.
{"formula": "Ba2V2O7", "space_group": "C2/m", "property": "phonon spectrum", "method": {"name": "harmonic phonons by finite displacements in r²SCAN", "program": "Our DFT code for the forces and phonopy 4.13 for the interpolation, with our own scripts for the force constants and sums", "known_error": "In our tests of r²SCAN, 11 of 136 crystals with a measured structure had an imaginary mode, and in 7 crystals whose lowest mode was at 20i to 73i cm⁻¹, VASP's lay within 9 cm⁻¹ of it."}, "notes": ["The force constants are from frozen waves at 6 distinct wavevectors, on a superlattice that is at least 10 Å across.", "The LO–TO splitting is from Born charges and ε∞ found by perturbation theory in our DFT code with r²SCAN.", "The optical frequencies at Γ are without the shift of the longitudinal modes.", "The zone's boundary is listed only where a wave doubles the cell.", "The dispersion's lines are in the reciprocal axes of the conventional cell, and run from Γ up to the wave that doubles the primitive cell. A point with * is interpolated, which is least sure for the lowest branches, and can make a real mode imaginary. At ζ = 0 the longitudinal modes have their shift for that direction.", "A negative frequency is an imaginary one.", "Wavevectors q are in the reciprocal axes of the conventional cell. After ≡ comes the shortest equivalent one.", "The remaining notes are on the crystal's structure and ground state.", "In our tests on thirteen oxides of pentavalent V, the gap in r²SCAN was from 13% narrower than the measured one to 30% wider, and more often wider."], "caution": "Some of these results are doubtful; see the notes after them.", "values": {"has_imaginary_modes": true, "most_imaginary_frequency_cm-1": -27, "most_imaginary_at": "q = (0, 0, 1/2)", "highest_frequency_cm-1": 951, "optical_frequencies_at_gamma_cm-1": [22, 78, 84, 86, 109, 113, 128, 136, 138, 154, 188, 190, 235, 273, 279, 316, 335, 357, 360, 372, 378, 406, 479, 747, 818, 829, 837, 848, 908, 908], "highest_longitudinal_frequency_at_gamma_cm-1": 950, "frequencies_at_zone_boundary_cm-1": {"q = (0, 0, 1/2)": [-27, 54, 64, 73, 73, 101, 105, 123, 136, 137, 141, 147, 151, 189, 193, 229, 270, 303, 317, 342, 344, 354, 377, 380, 384, 481, 747, 822, 838, 846, 904, 906, 949], "q = (1, 0, 1/2) ≡ (0, 1, 1/2)": [-19, 34, 38, 62, 65, 89, 93, 94, 109, 130, 147, 150, 152, 182, 191, 230, 271, 288, 308, 327, 341, 358, 389, 401, 408, 483, 755, 838, 850, 866, 876, 904, 912], "q = (1, 0, 0) ≡ (0, 1, 0)": [-12, 52, 64, 67, 69, 97, 105, 106, 118, 140, 142, 156, 160, 185, 217, 234, 283, 294, 317, 342, 348, 351, 370, 371, 378, 488, 761, 817, 832, 862, 910, 911, 924], "q = (1/2, 1/2, 0)": [16, 28, 49, 69, 74, 98, 99, 100, 107, 123, 135, 152, 164, 196, 202, 229, 274, 298, 322, 346, 346, 348, 379, 388, 390, 474, 779, 829, 839, 869, 894, 912, 919], "q = (1/2, 1/2, 1/2)": [25, 44, 50, 72, 78, 83, 104, 105, 124, 125, 136, 150, 151, 183, 208, 215, 279, 291, 311, 337, 344, 353, 384, 389, 406, 470, 764, 835, 838, 860, 901, 910, 911]}, "dispersion_cm-1": {"(ζ, 0, 0)": {"ζ = 0": [0, 0, 0, 22, 78, 84, 90, 109, 113, 128, 136, 138, 188, 189, 190, 235, 273, 279, 318, 336, 357, 360, 378, 392, 406, 479, 803, 818, 837, 848, 901, 908, 925], "ζ = 1/2*": [-12, 44, 50, 69, 71, 91, 93, 100, 114, 124, 131, 148, 171, 186, 202, 233, 280, 293, 322, 341, 346, 355, 378, 388, 391, 476, 797, 819, 834, 880, 884, 908, 921], "ζ = 7/12*": [-19, 50, 50, 71, 74, 91, 94, 102, 120, 124, 132, 150, 167, 186, 205, 231, 283, 294, 322, 342, 343, 355, 377, 386, 387, 477, 792, 819, 834, 875, 893, 908, 920], "ζ = 1": [-12, 52, 64, 67, 69, 97, 105, 106, 118, 140, 142, 156, 160, 185, 217, 234, 283, 294, 317, 342, 348, 351, 370, 371, 378, 488, 761, 817, 832, 862, 910, 911, 924]}, "(0, ζ, 0)": {"ζ = 0": [0, 0, 0, 22, 78, 86, 99, 109, 113, 128, 136, 138, 154, 190, 233, 235, 273, 279, 316, 335, 357, 361, 372, 378, 406, 479, 747, 829, 837, 848, 908, 908, 932], "ζ = 1/2*": [-23, 35, 39, 52, 81, 85, 101, 114, 120, 130, 138, 148, 157, 190, 225, 235, 279, 280, 317, 343, 351, 355, 370, 375, 391, 484, 751, 829, 836, 849, 910, 910, 929], "ζ = 1": [-12, 52, 64, 67, 69, 97, 105, 106, 118, 140, 142, 156, 160, 185, 217, 234, 283, 294, 317, 342, 348, 351, 370, 371, 378, 488, 761, 817, 832, 862, 910, 911, 924]}, "(0, 0, ζ)": {"ζ = 0": [0, 0, 0, 22, 78, 84, 87, 109, 128, 136, 138, 144, 183, 188, 190, 235, 273, 279, 317, 335, 357, 360, 372, 378, 406, 479, 754, 818, 837, 848, 906, 908, 949], "ζ = 1/4*": [-12, 45, 45, 54, 74, 82, 98, 117, 132, 134, 136, 147, 172, 188, 195, 232, 271, 292, 311, 337, 356, 357, 375, 377, 397, 480, 750, 820, 841, 843, 905, 907, 949], "ζ = 1/2": [-27, 54, 64, 73, 73, 101, 105, 123, 136, 137, 141, 147, 151, 189, 193, 229, 270, 303, 317, 342, 344, 354, 377, 380, 384, 481, 747, 822, 838, 846, 904, 906, 949]}}, "density_of_states": {"bin_width_cm-1": 50, "percent_of_modes": [6, 13, 15, 8, 5, 6, 9, 11, 1, 3, 0, 0, 0, 0, 0, 3, 7, 4, 8, 0], "percent_imaginary": 1.2}, "mean_frequency_cm-1": null, "zero_point_energy_meV_per_atom": null, "vibrational_entropy_J_per_K_mol_atoms": null, "isochoric_heat_capacity_J_per_K_mol_atoms": null}, "structure": {"cell": {"a": 8.005, "b": 10.128, "c": 5.053, "beta": 99.84}, "sites": [["Ba", "4g", 0, 0.2951, 0], ["V", "4i", 0.2138, 0, 0.43], ["O", "2c", 0, 0, 0.5], ["O", "4i", 0.3537, 0, 0.7186], ["O", "8j", 0.2426, 0.1368, 0.2519]], "relaxed_in": "r²SCAN", "starting_structure": "a calculated one from the Alexandria database"}, "ground_state": {"method": "r²SCAN", "program": "our DFT code", "energy_above_hull_meV_per_atom": 64, "magnetic_order": "none"}, "notes_on_the_results": {"notes": ["There are imaginary modes at 3 of the 6 wavevectors that were calculated. The lowest calculated mode is 27i cm⁻¹ at q = (0, 0, 1/2). It has 59% of its kinetic energy on Ba and 35% on O. O moves furthest. So the crystal would distort at 0 K, unless zero-point motion prevents it. Heat can make such a structure stable, which harmonic phonons can't show.", "The sums over the modes don't count as values, since they need every mode to be real. With every imaginary mode, which is 1.2% of all, taken as a real one of the same size, the sums over the zone give a mean frequency of 347 cm⁻¹, a zero-point energy of 64.5 meV per atom, and at 298 K an entropy of 26.3 and a heat capacity of 19.1 J/(K·mol of atoms). The lowest gap in the spectrum runs from 239 to 270 cm⁻¹.", "The remaining notes are on the crystal's structure and ground state.", "The crystal lies 64 meV per atom above another structure of this formula, one from the Materials Project in space group P-1."]}, "run_times": {"this_property": ["Our DFT code, r²SCAN single point, 90 runs: from 10 s (11 atoms, 64 k-points) to 33 s (22 atoms, 32 k-points) on 4 vCPUs (AMD EPYC), summing to 36 min.", "Our DFT code, r²SCAN DFPT permittivity and Born charges with their ground state (11 atoms, 48 k-points, further k-points of its own for the field's response): 11 s on 16 vCPUs (AMD EPYC).", "phonopy, phonon spectrum and thermal properties from given force constants (11 atoms): 7 s on 4 vCPUs (Intel Xeon).", "phonopy, phonon density of states from given force constants (11 atoms): 3 s on 4 vCPUs (Intel Xeon).", "phonopy, phonon dispersion from given force constants (11 atoms): 1 s on 4 vCPUs (Intel Xeon).", "Together these used 2.5 vCPU-hours."]}}